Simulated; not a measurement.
{"material": "amorphous Al₃₉Sn₃₉Zn₂₂ oxide", "family": "amorphous oxide semiconductors", "design": {"base": "Zn", "second": "Al", "second_percent": 39, "third": "Sn", "third_percent": 39, "fourth": null, "fourth_percent": 0}, "nominal_atomic_percent": {"Al": 15.09, "O": 61.32, "Sn": 15.09, "Zn": 8.51}, "method": "The learned potential PET-MAD-S 1.6 cooled 6 melts of about 100 atoms (starting temperature 3000 to 3600 K) at 67 to 80 K/ps, with its pressure corrected to DFT's, to 45% of their starting temperature, and then to 300 K in a few ps. r²SCAN+rVV10 then relaxed each glass's atoms and volume at 0 K. Springs kept the hot anions from pairing. So fast a quench leaves more disorder than a real glass has, and the composition may really crystallise or unmix. VASP then calculated the cells in r²SCAN+rVV10 at one k-point, without spin. A cell counts as relaxed if no force is over 0.15 eV/Å. A learned potential proposes how the ions follow a strain or a field, and directions in which it slides are pinned. That can leave one cell's modulus a fifth too high. The moduli are Voigt's averages, an upper bound. Neighbours are counted within 1.32 times the cation's usual distance to its three nearest anions, and their means are over the cations. The mean bond length averages each kind of bond's median. The formation energy is from the elements' crystals and molecules, whose runs had their own cutoff and k-meshes, with no correction. The electrons' responses are plain r²SCAN's. The spectrum is of independent electrons on a finer mesh, with the empty bands raised by HSE06's shift. Tauc's line is fitted where α is 30,000 to 200,000 per cm, and no gap is given where it ends well below the cells' lowest transitions. The index is at 633 nm, from ε∞ in a finite field, with that spectrum's dispersion.", "check_against_measurements": {"summary": "Against measurements on dense films and bulk glasses of oxides and oxynitrides, this method's mean error, and its root-mean-square error in a change, were: density 1% low and 5% (45 cases); Young's modulus 18% low and 21% (29 cases); index 1% high and 3% (34 cases); dielectric constant κ 3% low and 37% (76 cases); Tauc gap 13% low and 23% (31 cases, and 1 with no value). Over amorphous materials of all sorts, they were 1% high and 2% for 50 bond lengths, and 1% high and 13% for 53 coordination numbers. No formation energy or thermal conductivity was compared.", "properties": {"density": {"bar": "met", "least_change_taken_as_resolved": "12%"}, "Young's modulus": {"bar": "missed, with an error in a change of 21% (23% among films), against a bar of 11% and 64% for predicting no change", "least_change_taken_as_resolved": "26%"}, "refractive index": {"bar": "missed, with an error in a change of 4.1% among films, against a bar of 3.5% and 19% for predicting no change", "least_change_taken_as_resolved": "7%"}, "dielectric constant κ": {"bar": "missed, with an error in a change of 37% (45% among films), against a bar of 15% and 90% for predicting no change", "least_change_taken_as_resolved": "57%"}, "mean bond length": {"bar": "missed, with an error in a change of 2.7% among films, against a bar of 2% and 22% for predicting no change", "least_change_taken_as_resolved": "4%"}, "mean coordination number": {"bar": "missed, with an error in a change of 13% (15% among films), against a bar of 10% and 69% for predicting no change", "least_change_taken_as_resolved": "17%"}}}, "density_g_per_cm3": {"mean": 5.235, "standard_error": 0.02, "cells": 6}, "youngs_modulus_gpa": {"mean": 133.104, "standard_error": 2.789, "cells": 6}, "refractive_index": {"mean": 1.902, "standard_error": 0.008, "cells": 4}, "static_dielectric_constant": {"mean": 11.992, "standard_error": 0.382, "cells": 4}, "mean_coordination": {"mean": 5.061, "standard_error": 0.033, "cells": 6}, "mean_bond_length_angstrom": {"mean": 1.961, "standard_error": 0.003, "cells": 6}, "formation_energy_ev_per_atom": {"mean": -2.269, "standard_error": 0.015, "cells": 6}, "reuss_lower_bound_on_youngs_modulus_gpa": 125.598, "neighbours": {"Al": {"O": {"number": 4.7, "median_distance_angstrom": 1.815}}, "O": {"Al": {"number": 1.156, "median_distance_angstrom": 1.815}, "Sn": {"number": 1.413, "median_distance_angstrom": 2.06}, "Zn": {"number": 0.626, "median_distance_angstrom": 2.007}}, "Sn": {"O": {"number": 5.744, "median_distance_angstrom": 2.06}}, "Zn": {"O": {"number": 4.49, "median_distance_angstrom": 2.007}}}, "notes_on_the_results": {"remarks": ["HSE06's highest filled and lowest empty levels at Γ, which may be a defect's, lie 2.79, 3.39, 3.17, 3.14 eV apart in the cells. It puts the six levels on each side of the gap 1.20 eV further apart, on average, than r²SCAN does.", "No Tauc gap is given, since the fitted line ends below the cells' lowest transitions.", "The cells' own indices are 1.925, 1.887, 1.897, 1.897, and those cells' mean density is 5.216 g/cm³."]}, "run_times": ["melt and quench on the learned potential PET-MAD-S 1.6 (with VASP's single points, to correct its pressure), 6 runs (96 to 103 atoms): 2,092 to 3,452 s each on 16 vCPUs (AMD EPYC, Intel Xeon).", "r²SCAN+rVV10 relaxation in VASP, 6 runs (96 to 103 atoms): 645 to 1,728 s each on 16 vCPUs (AMD EPYC, Intel Xeon).", "r²SCAN response to a field in VASP, 4 runs (96 to 103 atoms): 1,987 to 2,885 s each on 16 vCPUs (AMD EPYC).", "r²SCAN+rVV10 force constants in VASP, 4 runs (96 to 103 atoms): 1,277 to 1,747 s each on 16 vCPUs (AMD EPYC, Intel Xeon).", "r²SCAN+rVV10 elastic constants in VASP, 6 runs (96 to 103 atoms): 1,712 to 3,893 s each on 16 vCPUs (AMD EPYC, Intel Xeon).", "HSE06 levels in VASP, 4 runs (96 to 103 atoms): 241 to 288 s each on 16 vCPUs (AMD EPYC, Intel Xeon).", "r²SCAN optical spectrum in VASP, 4 runs (96 to 103 atoms): 860 to 1,607 s each on 16 vCPUs (AMD EPYC, Intel Xeon)."]}